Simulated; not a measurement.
{"title": "Dissociative adsorption, on bare β-Ga₂O₃(010): MoO₂Cl₂ dissociates at its bond to Cl", "sort": "dissociative adsorption", "process": "Steps of this sort occur in chemical vapour and atomic layer deposition. These molecules and this surface are one of many combinations that were calculated for comparison, and need not be a working process.", "equation": "MoO₂Cl₂ → MoO₂Cl* + Cl*", "notation": "A star marks what is bound to the surface.", "surface": "bare β-Ga₂O₃(010)", "molecules": ["MoO₂Cl₂, dichlorodioxomolybdenum"], "series": [{"series": "on several surfaces: MoO₂Cl₂ dissociates at its bond to Cl", "what_changes": "the surface", "here": "bare β-Ga₂O₃(010)"}], "method": {"slab": "The slab was cut from the bulk crystal, with 6 planes, of which the lowest 2 are held. Its back is bare and relaxed. The cell has r²SCAN+rVV10's own lattice constants. For this record DFT relaxed all but the 40 held atoms of the slab's 120 (Ga₄₈O₇₂), in a periodic cell of 11.59 by 12.21 Å at 104° (1.37 nm²) that is 27.5 Å high.", "dft": "Plane-wave PAW DFT in our DFT code, with a cutoff of 540 eV (around which the plane waves fade out), the Γ point alone, Gaussian smearing of 0.01 eV and a dipole correction. Each gas is one molecule in a box, at the same cutoff. Structures were converged on r²SCAN+rVV10's own forces, to 0.03 eV/Å unless a doubt says otherwise, by our optimiser, in which a learned potential only chooses the next point. Each energy is then a single point with a search for lower electronic states, magnetic ones included. The values in HSE06-D3(BJ), rev-vdW-DF2, RPBE and ωB97M-V are such single points on r²SCAN+rVV10's structures, and not those methods' own minima or saddles. RPBE has no dispersion term, so can put a state that dispersion binds, as it does a large adsorbed molecule, far too high.", "search": "Paths were searched with the potential PET-MAD (PET-MAD-S 1.6, learned from r²SCAN without spin), with D3(BJ) added. From 16 choices of reacting atoms it relaxed 224 poses with the bonds half made, tried to climb from 35 of them to saddles, and drove the bonds from 20 other starts, and found 14 paths, repeats included. The choices were of these sorts: with the molecule's Mo brought to an O atom bonded to two Ga, and its Cl to a Ga atom bonded to three O, across the bond between those; with the molecule's Mo brought to an O atom bonded to two Ga, and its Cl to a Ga atom bonded to three O; with the molecule's Mo brought to an O atom bonded to three Ga, and its Cl to a Ga atom bonded to three O, across the bond between those; with the molecule's Mo brought to an O atom bonded to two Ga, and its Cl to a Ga atom bonded to four O; with the molecule's Mo brought to an O atom bonded to two Ga, and its Cl to a Ga atom bonded to four O, across the bond between those; with the molecule's Mo brought to an O atom bonded to three Ga, and its Cl to a Ga atom bonded to four O, across the bond between those. A second learned potential made 192 further searches for saddles and relaxed 200 poses of the adsorbed gas. One of the lowest paths was then tried in DFT. A lower path, or another reaction altogether, may exist. Any barrier between the gas and the path's start wasn't searched for in DFT.", "zero_point_terms": "They are harmonic, from the vibrations of 10 atoms at and around the reacting bonds, with all the others held. Each is for r²SCAN+rVV10's own states, and needn't suit a method whose value is between others.", "warnings": "The optimiser's points go through the program's interface for dynamics, which can warn of a trajectory's energy whenever the search jumps to an unrelated structure. A real change of electronic state at a given structure shows against its single point, and is then listed as a doubt."}, "known_errors": ["This sort of step missed our check against measurements. Against 2 measured activation energies of water's and methanol's sticking on Si(001), with zero-point terms added, r²SCAN+rVV10 was off by 0.45 eV on average (123% of their mean size), and too low in each. On the same structures the error was 0.27 eV (74%) in HSE06-D3(BJ), 0.33 eV (92%) in rev-vdW-DF2, 0.15 eV (40%) in RPBE. An apparent activation energy of sticking is only a rough measure of the saddle's energy from the gas. No precursor was checked.", "In 97 random steps of this kind, searched with one potential, a second search with twice the tries found a path more than 0.1 eV lower, or one with no barrier, in 16, where barriers averaged 0.9 eV. Three slower ones hadn't ended, and neither search can find a mechanism that wasn't among its routes.", "On our structures, mostly of non-metals, VASP's single points repeated 133 of r²SCAN+rVV10's barriers to 0.008 eV on average (1% of their mean size), and 159 reaction energies to 0.012 eV (1%). A finer k-mesh moved such values by under 0.01 eV on average (under 1%), and by 0.17 eV at most.", "Energies are electronic ones, extrapolated to no smearing, with no zero-point, thermal or entropy terms and no spin–orbit coupling. They hold for this slab and coverage, and the slab's size wasn't varied for this case."], "reacting_bonds": {"site_and_mechanism": "with the molecule's Mo brought to an O atom bonded to two Ga, and its Cl to a Ga atom bonded to three O, across the bond between those", "bonds_to_form": ["Mo121–O111", "Cl125–Ga104"], "bonds_to_break": ["Mo121–Cl125"], "bonds_free_to_break_or_stay": ["O111–Ga104"]}, "outcome": "No barrier was found along this path. DFT followed it downhill to the reacted state. It starts 0.41 eV below the reactants apart, with the gas's nearest atom 3.4 Å from one of the surface's. That took a rough scan of the bonds' lengths out of a shallow minimum, which rose by no more than 0.01 eV. The gas can also stay whole, as the adsorbed complex, and the barrier from that is unknown.", "values": [{"quantity": "barrier from the path's start to its end", "definition": "No saddle was found, in r²SCAN+rVV10. The other methods didn't test that.", "eV": {"r²SCAN+rVV10": 0.0}}, {"quantity": "adsorption energy", "definition": "The energy of the adsorbed complex less that of the reactants apart. It's negative where the gas binds, before it reacts. Only places near the reacting sites were searched.", "eV": {"r²SCAN+rVV10": -3.33, "HSE06-D3(BJ)": -3.25, "rev-vdW-DF2": -2.76, "RPBE": -1.24, "ωB97M-V": -3.24}, "agreement": "The slab's 4 methods with dispersion agree on the sign, and span 0.57 eV, or 17% of r²SCAN+rVV10's value. RPBE, without dispersion, has the same sign as r²SCAN+rVV10.", "zero_point_term_to_add_eV": {"r²SCAN+rVV10": 0.05}}, {"quantity": "reaction energy", "definition": "The energy of the path's end less that of the reactants apart. It's negative where the step releases energy. The product is the minimum in which this path ends, and may not be the lowest.", "eV": {"r²SCAN+rVV10": -3.45, "HSE06-D3(BJ)": -3.6, "rev-vdW-DF2": -2.93, "RPBE": -1.89, "ωB97M-V": -3.43}, "agreement": "The slab's 4 methods with dispersion agree on the sign, and span 0.67 eV, or 19% of r²SCAN+rVV10's value. RPBE, without dispersion, has the same sign as r²SCAN+rVV10.", "zero_point_term_to_add_eV": {"r²SCAN+rVV10": 0.04}}, {"quantity": "reaction energy to the lowest product found", "definition": "The same equation's energy, to the lowest product of a separate search over sites and conformers, which a learned potential proposed and DFT relaxed. No path to that product was calculated. This case's series take this value. Its route or site, before it relaxed: with the molecule's Mo brought to an O atom bonded to two Ga, and its Cl to a Ga atom bonded to three O, across the bond between those. In it Ga104 is bonded to O116, O98, O111 and Cl124; O111 is bonded to Ga104, Mo121 and Ga85; Mo121 is bonded to O123, O122, O115, O111 and Cl125; Cl124 is bonded to Ga104 and Ga102. The surface has also rebuilt (Ga103–O109 formed, and Ga85–O115 and Ga103–O115 parted), which the value includes.", "eV": {"r²SCAN+rVV10": -4.66, "HSE06-D3(BJ)": -4.82, "rev-vdW-DF2": -3.97, "RPBE": -2.58, "ωB97M-V": -4.62}, "agreement": "The slab's 4 methods with dispersion agree on the sign, and span 0.85 eV, or 18% of r²SCAN+rVV10's value. RPBE, without dispersion, has the same sign as r²SCAN+rVV10."}], "notes": ["DFT's first path had no barrier, and ended on the surface, before anything left, at -3.45 eV from the reactants apart in r²SCAN+rVV10. It then tried the proposed paths whose products the potential put lower. That gave a path whose saddles and end reach -3.00 eV, and whose last energy, with any further reactions, is -4.23 eV. It was less sound or not clearly better, so this record gives the first. The first's last energy is -3.45 eV."], "states": {"about": "All of these are r²SCAN+rVV10's, unless a key names another method. An atom's number is its place in the cell, and a bonded neighbour is any atom within about 1.3 times the sum of the covalent radii, which at a saddle can be a mere contact. Energies count from the surface before the step, with any arriving gas far away. A slab's gap and edges are those of the whole thin slab at its k-points, surface states and underside included, so they aren't the material's own. Where a molecule has no bound empty level, its LUMO is a state of its box. The dipole is the whole cell's, and is positive where its positive end is on top.", "in_order": [{"state": "the surface before the step", "is": "a minimum", "lengths_Å": {"O111–Ga104": 1.73}, "bonded_neighbours_Å": {"Ga104": "O111 1.73, O116 1.79, O98 1.83", "O111": "Ga104 1.73, Ga85 1.85"}, "bader_charges_e": {"Ga104": 1.85, "O111": -1.24}, "gap_eV": {"r²SCAN+rVV10": 1.92, "HSE06-D3(BJ)": 3.11}, "band_edges_from_the_vacuum_eV": {"r²SCAN+rVV10": {"highest_filled": -6.41, "lowest_empty": -4.48}, "HSE06-D3(BJ)": {"highest_filled": -7.19, "lowest_empty": -4.08}}, "dipole_e_Å": 0.0}, {"state": "the arriving gas", "is": "a molecule of MoO₂Cl₂", "lengths_Å": {"Mo121–Cl125": 2.25}, "bonded_neighbours_Å": {"Mo121": "O122 1.68, O123 1.68, Cl125 2.25, Cl124 2.25", "Cl125": "Mo121 2.25"}, "bader_charges_e": {"Mo121": 2.46, "Cl125": -0.48}, "homo_lumo_gap_eV": {"r²SCAN+rVV10": 4.18, "HSE06-D3(BJ)": 5.28}}, {"state": "the adsorbed complex", "is": "a minimum off the path, the lowest that was found with the gas whole, which may lie at another site", "energy_eV": -3.33, "lengths_Å": {"Mo121–Cl125": 2.61, "Mo121–O112": 1.88, "O122–Ga102": 1.89}, "bonded_neighbours_Å": {"Ga102": "O109 1.76, O114 1.83, O100 1.89, O122 1.89", "O112": "Ga103 1.85, Ga86 2.28, Mo121 1.88", "Mo121": "O123 1.67, O122 1.76, O112 1.88, O116 2.17, Cl124 2.56, Cl125 2.61", "O122": "Mo121 1.76, Ga102 1.89", "Cl125": "Ga104 2.28, Mo121 2.61"}, "bader_charges_e": {"Ga102": 1.95, "O112": -1.18, "Mo121": 2.67, "O122": -0.98, "Cl125": -0.55, "sum over the atoms from the gas": -0.11}, "gap_eV": {"r²SCAN+rVV10": 1.27, "HSE06-D3(BJ)": 2.39}, "dipole_e_Å": -0.34, "other_bonds_since_the_reactants": "O89–Ga103, Ga102–O122, Ga108–Cl124, O112–Mo121 and O116–Mo121 formed, and Ga86–O112 parted"}, {"state": "the path's start", "is": "no minimum, but the point from which DFT's free relaxation began, as the potential's search placed it", "energy_eV": -0.41, "lengths_Å": {"Mo121–O111": 3.63, "Cl125–Ga104": 3.73, "Mo121–Cl125": 2.26, "O111–Ga104": 1.73}}, {"state": "the path's end", "is": "a minimum", "energy_eV": -3.45, "lengths_Å": {"Mo121–O111": 1.8, "Cl125–Ga104": 2.26, "Mo121–Cl125": 4.26, "O111–Ga104": 1.9}, "bonded_neighbours_Å": {"Ga104": "O116 1.79, O98 1.81, O111 1.90, Cl125 2.26", "O111": "Mo121 1.80, Ga104 1.90", "Mo121": "O123 1.67, O122 1.76, O111 1.80, Cl124 2.23", "Cl125": "Ga104 2.26, Ga102 2.38"}, "bader_charges_e": {"Ga104": 1.91, "O111": -1.11, "Mo121": 2.62, "Cl125": -0.56, "sum over the atoms from the gas": -0.16}, "gap_eV": {"r²SCAN+rVV10": 1.27, "HSE06-D3(BJ)": 2.35}, "dipole_e_Å": 0.19, "other_bonds_since_the_reactants": "Ga101–O122 and Ga102–Cl125 formed, and Ga85–O111 parted"}]}, "structures": {"about": "Positions in Å of the reacting groups and the atoms that hold them, with the vacuum along +z. The slab is periodic in its plane, so two bonded atoms may be printed a cell apart. The minima and saddles are r²SCAN+rVV10's.", "the path's start": "Ga85 1.59 9.99 12.36; O98 4.45 11.78 12.23; Ga101 1.48 13.27 13.48; Ga102 7.28 13.30 13.43; Ga104 4.32 10.43 13.46; O111 2.71 9.94 13.85; O116 5.87 9.57 13.76; Mo121 2.32 9.83 17.46; O122 1.79 11.27 16.80; O123 1.40 8.60 16.80; Cl124 1.99 9.88 19.69; Cl125 4.52 9.52 17.07", "the path's end": "Ga85 1.39 9.99 12.07; O98 4.36 11.78 12.33; Ga101 1.32 13.10 13.67; Ga102 7.11 13.08 13.69; Ga104 4.77 10.87 13.84; O111 3.15 10.20 14.55; O116 5.93 9.50 13.69; Mo121 1.93 10.67 15.79; O122 0.84 11.91 15.16; O123 1.08 9.36 16.37; Cl124 3.04 11.56 17.51; Cl125 5.99 11.91 15.44"}, "run_times": ["search for the step's paths with the learned potential PET-MAD and D3(BJ) (125 atoms): 3,435 s on 16 vCPUs (Intel Xeon).", "first guesses at the step's saddles with the learned potential PET-MAD and D3(BJ) (125 atoms): 655 s on 16 vCPUs (AMD EPYC).", "searches for saddles and their ends with a learned potential, and not DFT, 3 runs (125 atoms): 31 to 68 s each on one shared H100.", "turning groups about their bonds, with no energies: 2 s on 4 vCPUs (Intel Xeon).", "relaxations with a learned potential, and not DFT, 2 runs (125 atoms): 30 to 48 s each on one shared H100.", "checks of the proposed structures with the learned potential PET-MAD and D3(BJ), 2 runs (125 atoms): 18 to 1,417 s each on 8 vCPUs (AMD EPYC).", "r²SCAN+rVV10 relaxation in our DFT code, with the learned potential PET-MAD choosing the steps, 18 runs (120 to 125 atoms): 34 to 334 s each on 16 vCPUs (AMD EPYC, Intel Xeon).", "r²SCAN+rVV10 single point in our DFT code, with a search for lower electronic states, 23 runs (120 to 125 atoms): 54 to 248 s each on 16 vCPUs (AMD EPYC, Intel Xeon).", "r²SCAN+rVV10 relaxation of a molecule in our DFT code, with the learned potential PET-MAD choosing the steps (5 atoms): 17 s on 8 vCPUs (AMD EPYC).", "r²SCAN+rVV10 single point of a molecule in our DFT code, with a search for lower electronic states (5 atoms): 25 s on 8 vCPUs (AMD EPYC).", "r²SCAN+rVV10 search for saddles and their ends in our DFT code, with the learned potential PET-MAD choosing the steps, 2 runs (125 atoms): 403 to 407 s each on 16 vCPUs (AMD EPYC).", "search for the lowest product with the learned potential PET-MAD and D3(BJ) (125 atoms): 422 s on 16 vCPUs (AMD EPYC).", "rev-vdW-DF2 single point in our DFT code, with a search for lower electronic states, 4 runs (120 to 125 atoms): 31 to 57 s each on 16 vCPUs (AMD EPYC, Intel Xeon).", "RPBE single point in our DFT code, with a search for lower electronic states, 4 runs (120 to 125 atoms): 26 to 52 s each on 16 vCPUs (AMD EPYC).", "HSE06-D3(BJ) single point in our DFT code, with a search for lower electronic states, 4 runs (120 to 125 atoms): 12 to 19 s each on one H200.", "ωB97M-V single point in our DFT code, with a search for lower electronic states, 4 runs (120 to 125 atoms): 24 to 40 s each on one H200.", "rev-vdW-DF2 single point of a molecule in our DFT code, with a search for lower electronic states (5 atoms): 18 s on 8 vCPUs (AMD EPYC).", "RPBE single point of a molecule in our DFT code, with a search for lower electronic states (5 atoms): 9 s on 8 vCPUs (AMD EPYC).", "HSE06-D3(BJ) single point of a molecule in our DFT code, with a search for lower electronic states (5 atoms): 19 s on 8 vCPUs (AMD EPYC).", "ωB97M-V single point of a molecule in our DFT code, with a search for lower electronic states (5 atoms): 39 s on 8 vCPUs (AMD EPYC).", "rev-vdW-DF2 single points on 2 structures in our DFT code, with a search for lower electronic states (125 atoms): 176 s on 16 vCPUs (AMD EPYC).", "RPBE single points on 2 structures in our DFT code, with a search for lower electronic states (125 atoms): 109 s on 16 vCPUs (AMD EPYC).", "HSE06-D3(BJ) single points on 2 structures in our DFT code, with a search for lower electronic states (125 atoms): 26 s on one H200.", "ωB97M-V single points on 2 structures in our DFT code, with a search for lower electronic states (125 atoms): 60 s on one H100.", "r²SCAN+rVV10 force constants by finite differences in our DFT code, 7 runs (120 to 125 atoms): 202 to 710 s each on 16 vCPUs (AMD EPYC, Intel Xeon).", "r²SCAN+rVV10 force constants by finite differences in our DFT code (5 atoms): 70 s on 8 vCPUs (AMD EPYC).", "rev-vdW-DF2 single points on 3 structures in our DFT code, with a search for lower electronic states (125 atoms): 162 s on 16 vCPUs (AMD EPYC).", "RPBE single points on 3 structures in our DFT code, with a search for lower electronic states (125 atoms): 106 s on 16 vCPUs (AMD EPYC).", "HSE06-D3(BJ) single points on 3 structures in our DFT code, with a search for lower electronic states (125 atoms): 39 s on one H200.", "ωB97M-V single points on 3 structures in our DFT code, with a search for lower electronic states (125 atoms): 76 s on one H200."]}